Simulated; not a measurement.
{"defect": "Mo in place of Si", "place": "9.1 Å from the electrode's outer plane at interface 1, in the amorphous SiO₂", "stack": "amorphous SiO₂ between Mo(110) electrodes with 1.8 more O per nm²", "series": ["Mo in place of the oxide's cation, in a stack of amorphous SiO₂ between Mo(110) electrodes with 1.8 more O per nm², by its depth", "Impurities in place of the oxide's cation in the middle of the oxide, in a stack of amorphous SiO₂ between Mo(110) electrodes with 1.8 more O per nm², by the element", "Mo in place of the oxide's cation in the middle of the oxide, for amorphous SiO₂ between electrodes, by the electrode"], "model": "The clean cell has 210 atoms and an area of 112 Å², with sides of 10.3 and 10.9 Å. It repeats the electrode and the oxide with no vacuum, so it's a shorted capacitor with two interfaces, whose outer planes of metal are 19.5 Å apart. The electrode is 5 atomic planes of bcc Mo(110). It has r²SCAN's lattice. The oxide has 2 O atoms beyond its formula for each interface. The learned potential PET-MAD melted the oxide and cooled it over 19 ps to its bulk's density, with springs that kept the electrode whole, the silica fully bonded and the layers from mixing. r²SCAN took the lowest of 2 such stacks, tried 14 local disturbances on it (none of the last round lowered it by over 0.06 eV), and relaxed its atoms and period. It is one model, and a real interface has many structures. A barrier comes from a straight line through the oxide's inner potentials, extended towards the metal, though in a glass they can bend. ", "method": "Plane-wave PAW DFT, with waves that fade out about a cutoff of 510 eV and end at 561, a shifted 2×2×1 k-mesh and 0.2 eV of Gaussian smearing, extrapolated to none. The meta-GGA r²SCAN and the screened hybrid HSE06 each relaxed all the atoms, and the meta-GGA LAK is a single point on r²SCAN's structures. Each functional's last run had a search for lower electronic states, and a free spin unless a note says otherwise. A hybrid gives the oxide the widest gap of these, and is the least suited to the metal. The learned potential PET-MAD relaxed 11 starts at this site. r²SCAN relaxed 4 of the resulting forms, and then the lowest with its ions moved as for a higher and a lower charge. HSE06 began from r²SCAN's lowest, from any near rival of another charge, and with those moves if a level lay near the Fermi level. Before r²SCAN's lowest form was chosen, another learned potential relaxed 64 distortions of the best so far, and r²SCAN relaxed 1 of the new forms that it gave. The lattice is the clean stack's. Every formation energy includes r²SCAN's step to a 4×4×1 mesh, which is −0.03 eV. The oxide's band edges are its bulk's in the same functional, lined up by the potential at its inner atoms. A glass's lie in the tails of its bands. The cell is neutral, so any charge on the defect comes from the electrodes, whose Fermi level sets it. Every value is for this cell's 8.9 × 10¹³ defects per cm², with no correction to a lone defect. Inside the oxide that density favours smaller charges, lowers a positive defect's levels and raises a negative one's. No value has vibrations or temperature.", "known_errors": "Against 10 measured barriers for electrons, in stacks with stoichiometric interfaces, HSE06 was 1.34 eV off on average (42% of their size), mostly too low. That failed our check, as it did no better between like cases than predicting no change. Against 8 measured barriers for electrons, in stacks with oxidised interfaces, HSE06 was 0.80 eV off on average (25% of their size), mostly too low. That failed our check, as it did no better between like cases than predicting no change. A defect's shift of the barrier had the measured sign in 9 of 9 cases in HSE06, as a median over sites, though 7 of those medians were under 0.1 eV. No formation energy or size of a shift was checked. Where this model's barriers differ from a real gate's, a defect inside the oxide can take another charge there, and its energy differs by about its charge times that. In r²SCAN, doubling the cell's area (at one k-point) lowered the formation energies of charged defects inside the oxide by 0.07 to 0.21 eV in HfO₂ (four cases, averaging 3.5% of their mean size) and by 0.4 to 0.5 eV in SiO₂ (three, 23%). It moved two in amorphous Al₂O₃ by −0.1 and +0.7 eV, the second of which had rebuilt the small cell's glass, and two at an interface by up to 0.06 eV. A harder search, from other random starts, agreed within 0.02 eV in 22 of 23 sampled cases, and lowered one O vacancy in a glass by 1.4 eV (23%). Both used only PET-MAD. Further starts from another learned potential lowered 5 of 50 cases by over 0.1 eV, by a median of 0.4 eV (19%) and up to 4.8, and the method says whether this case had those. No search annealed, so a lower form can still be missed, above all in a glass.", "notes": ["In r²SCAN the bonding also changed over 5 Å from the defect (Mo7–O154, Mo11–O122 and Mo76–O193), which is particular to this model, and the bands' shifts include that dipole."], "conventions": "A formation energy exchanges atoms with bcc Mo and Si. A solid element has its r²SCAN structure and no spin, and a hybrid's energy for a metal is a doubtful zero. Edges and peaks count from the Fermi level, and the near atoms' places from the defect, with z rising through the oxide from interface 1 to 2. The barrier runs from the Fermi level to the oxide's conduction edge, and HSE06's is for its own relaxed stack. The bands' shift fades towards a far electrode because the two are shorted. A peak is one in the density of Kohn–Sham states on the oxide's atoms near the defect, between −5 and +2.8 eV, and isn't a charge transition level. An orbital of both spins that lay wholly on those atoms would count as two states. The defect's charge state counts from the clean site, and is inferred from the count of electrons, the spin and the electrode's gain of Bader electrons, where those agree. Other charge states are given if they were found within 0.7 eV in r²SCAN, or 0.35 in HSE06. The electrode's gain is a tenth to four fifths of the charge, since the oxide's polarisation offsets part of it, and its outer layer can take part.", "the_site_in_the_clean_stack_in_r²SCAN": [{"atom": "Si123", "bonds_angstrom": ["O 1.60", "O 1.60", "O 1.60", "O 1.62"], "bader_charge": 3.37}], "formation_energy_eV": {"HSE06": 5.12, "LAK": 4.59, "r²SCAN": 5.18}, "inferred_charge_state": {"HSE06": "0", "LAK": "0", "r²SCAN": "0"}, "electron_barrier_of_the_clean_interface_eV": {"HSE06": 2.97, "LAK": 2.46, "r²SCAN": 2.7}, "agreement_of_the_functionals": {"formation_energy": "the same sign in all, with a spread of 0.59 eV, or 12% of its mean size"}, "relaxed_structure": {"HSE06": {"bonds_angstrom": {"Mo211": {"O136": 1.86, "O205": 1.87, "O142": 1.88, "O93": 1.94, "O99": 2.46}}, "largest_move_of_a_host_atom_angstrom": {"within 5 Å": 0.71, "beyond": 0.34}, "near_atoms_angstrom": {"Mo211": [0.0, 0.0, 0.0], "O136": [0.83, -1.2, -1.16], "O205": [-1.78, -0.6, 0.0], "O142": [0.37, -0.32, 1.81], "O93": [-0.2, 1.89, 0.4], "O99": [2.07, 1.25, -0.44], "Si98": [1.31, 2.42, 0.52], "Si140": [-3.07, -0.28, 0.89], "Si184": [0.72, -2.1, -2.48], "Si141": [0.21, -1.18, 3.16], "O126": [-2.64, 0.41, 2.3], "O166": [2.47, -2.18, 1.59], "O130": [2.12, 2.38, 1.91], "O153": [-0.18, -1.28, -3.57], "Si171": [2.96, 1.56, -1.81], "O119": [-0.33, -2.67, 2.85], "O181": [0.14, -3.54, -1.99]}}, "r²SCAN": {"bonds_angstrom": {"Mo211": {"O136": 1.88, "O205": 1.88, "O142": 1.9, "O93": 1.96, "O99": 2.49}}, "new_bonds_between_host_atoms_angstrom": {"Mo7–O154": 2.26, "Mo11–O122": 2.45, "Mo76–O193": 2.59}, "largest_move_of_a_host_atom_angstrom": {"within 5 Å": 0.77, "beyond": 0.6}}}, "other_minima_without_the_electronic_search": {"r²SCAN": [{"eV_higher": 0.09, "bonded_to": "five O", "spin_in_the_oxide_muB": 2.0}, {"eV_higher": 0.92, "bonded_to": "five O and one Si"}]}, "electrons": {"HSE06": {"oxide_edges_nearest_the_defect_in_the_clean_stack_eV": {"valence": -4.59, "conduction": 2.88}, "those_edges_as_the_layer_of_defects_shifts_them_eV": {"valence": -4.6, "conduction": 2.87}, "peaks_that_it_adds_in_that_gap": [{"eV": -1.43, "state": "filled", "states_on_the_near_atoms": 2.0, "mostly_on": ["Mo211"]}, {"eV": 1.52, "state": "empty", "states_on_the_near_atoms": 1.0, "mostly_on": ["Mo211"]}, {"eV": 2.33, "state": "empty", "states_on_the_near_atoms": 3.8, "mostly_on": ["Mo211"]}], "bader_electrons_gained_by_the_electrode": -0.03, "bader_charges": {"Mo211": 2.36, "O136": -1.42, "O205": -1.41, "O142": -1.43, "O93": -1.42, "O99": -1.66}, "their_changes_from_the_clean_stack": {"O136": 0.25, "O205": 0.26, "O142": 0.27, "O93": 0.25, "O99": 0.02}, "spin_on_the_near_atoms_muB": 1.98, "shift_of_the_oxide's_bands_eV_by_distance_from_that_interface": {"4 Å": -0.06, "6 Å": -0.1, "10 Å": 0.03, "13 Å": 0.04, "16 Å": 0.01}}, "LAK": {"oxide_edges_nearest_the_defect_in_the_clean_stack_eV": {"valence": -3.83, "conduction": 2.39}, "those_edges_as_the_layer_of_defects_shifts_them_eV": {"valence": -3.88, "conduction": 2.34}, "peaks_that_it_adds_in_that_gap": [{"eV": -3.72, "state": "filled", "states_on_the_near_atoms": 1.4, "mostly_on": ["O142", "O93"]}, {"eV": -0.84, "state": "filled", "states_on_the_near_atoms": 2.0, "mostly_on": ["Mo211"]}, {"eV": 0.82, "state": "empty", "states_on_the_near_atoms": 1.0, "mostly_on": ["Mo211"]}, {"eV": 1.76, "state": "empty", "states_on_the_near_atoms": 3.8, "mostly_on": ["Mo211"]}], "bader_electrons_gained_by_the_electrode": -0.06, "bader_charges": {"Mo211": 2.33, "O136": -1.43, "O205": -1.41, "O142": -1.44, "O93": -1.43, "O99": -1.68}, "their_changes_from_the_clean_stack": {"O136": 0.27, "O205": 0.28, "O142": 0.28, "O93": 0.26, "O99": 0.02}, "spin_on_the_near_atoms_muB": 1.98, "shift_of_the_oxide's_bands_eV_by_distance_from_that_interface": {"4 Å": -0.1, "6 Å": -0.13, "10 Å": -0.02, "13 Å": 0.0, "16 Å": -0.01}}, "r²SCAN": {"oxide_edges_nearest_the_defect_in_the_clean_stack_eV": {"valence": -3.72, "conduction": 2.64}, "those_edges_as_the_layer_of_defects_shifts_them_eV": {"valence": -3.78, "conduction": 2.58}, "peaks_that_it_adds_in_that_gap": [{"eV": -3.6, "state": "filled", "states_on_the_near_atoms": 1.2, "mostly_on": ["O93", "O142"]}, {"eV": -0.64, "state": "filled", "states_on_the_near_atoms": 2.0, "mostly_on": ["Mo211"]}, {"eV": 0.89, "state": "empty", "states_on_the_near_atoms": 1.0, "mostly_on": ["Mo211"]}, {"eV": 1.78, "state": "empty", "states_on_the_near_atoms": 3.9, "mostly_on": ["Mo211"]}, {"eV": 2.59, "state": "empty", "states_on_the_near_atoms": 1.6, "mostly_on": ["Mo211"]}], "bader_electrons_gained_by_the_electrode": -0.05, "bader_charges": {"Mo211": 2.29, "O136": -1.41, "O205": -1.4, "O142": -1.42, "O93": -1.41, "O99": -1.67}, "their_changes_from_the_clean_stack": {"O136": 0.27, "O205": 0.28, "O142": 0.28, "O93": 0.26, "O99": 0.02}, "spin_on_the_near_atoms_muB": 1.98, "shift_of_the_oxide's_bands_eV_by_distance_from_that_interface": {"4 Å": -0.1, "6 Å": -0.13, "10 Å": -0.02, "13 Å": 0.0, "16 Å": -0.01}}}, "run_times": ["search of the defect's forms with the learned potential PET-MAD (210 atoms): 108 s on 16 vCPUs (Intel Xeon).", "relaxation with r²SCAN, 8 runs (210 atoms): 91 to 3,171 s each on 16 vCPUs (AMD EPYC, AMD EPYC 9755, Intel Xeon, Intel Xeon 6975P-C).", "single point with r²SCAN, 3 runs (210 atoms): 262 to 744 s each on 16 vCPUs (AMD EPYC).", "relaxations with a learned potential, and not DFT (210 atoms): 11 s on one shared H100.", "single point with r²SCAN (210 atoms): 29 s on one H100.", "relaxation with r²SCAN (210 atoms): 16 s on one H100.", "single point with HSE06, 2 runs (210 atoms): 164 to 191 s each on one H200.", "relaxation with HSE06, 5 runs (210 atoms): 26 to 99 s each on one H100.", "single point with HSE06 (210 atoms): 137 s on one H100.", "single point with LAK (210 atoms): 1,260 s on 16 vCPUs (AMD EPYC).", "single point with LAK (210 atoms): 40 s on one H100."]}